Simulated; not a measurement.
{"formula": "Cs2CeBr5", "space_group": "Pnma", "property": "magnetic ground state among collinear orders", "method": {"name": "r²SCAN+U (U = 1 eV on Ce)", "program": "dft", "known_error": "On oxides and halides of Ce and uranium we have tested it on only two measured magnets, which are too few to give its error."}, "notes": ["The moments are spins alone, and a site's is that within a sphere whose radius is about 0.4 of its atom's shortest bond.", "This is the lowest state found from ten collinear starts.", "The electrons with a U may settle in several states, and this is the lowest that a search found in this cell. The moment on Ce is the spin alone, without the orbital moment, which opposes the spin and is usually larger.", "In our tests on UO₂, CeO₂ and CeF₃, the gap in r²SCAN+U was about 1 to 3 eV too narrow (against the measured gaps in Chen and Kaltsoyannis, J. Phys. Chem. C 126, 11426, 2022; Lukens et al., Chemical Science, 2023; and Itoh et al., Journal of Luminescence, 2009)."], "caution": "Some of these results are doubtful; see the notes after them.", "values": {"magnetic_order": "ferromagnetic", "kind_of_order_is_decided_in_this_method": false, "net_moment_μB_per_formula_unit": 1.0, "magnetisation_T": 0.037, "site_moments_μB": {"Ce": 1.0}}, "structure": {"cell": {"a": 14.296, "b": 9.665, "c": 9.025}, "sites": [["Cs", "8d", 0.1688, 0.0104, 0.0738], ["Ce", "4c", 0.0044, 0.25, 0.567], ["Br", "4c", 0.0127, 0.25, 0.8981], ["Br", "4c", 0.1807, 0.25, 0.401], ["Br", "4c", 0.3047, 0.25, 0.8575], ["Br", "8d", 0.0635, 0.5454, 0.6658]], "relaxed_in": "r²SCAN+U (U = 1 eV on Ce)", "starting_structure": "a calculated one from the Alexandria database"}, "ground_state": {"method": "r²SCAN+U", "program": "dft", "energy_above_hull_meV_per_atom": 0}, "notes_on_the_results": {"notes": ["The lowest orders that were compared lie within 1 meV per magnetic atom of each other, so in this method the crystal would order only below about 10 K, if at all, unless other pairs of spins couple more strongly.", "The magnetic order is undecided, since the lowest states are too close to rank with confidence. One of them has opposed spins and no net moment, and the values are for another."]}}